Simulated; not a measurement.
{"formula": "LuFe2", "space_group": "Fd-3m", "property": "relaxed structure and ground state", "method": {"name": "RPBE", "program": "dft", "in_general": "The crystal is relaxed with density functional theory in a plane-wave PAW code, using RPBE, a GGA functional, with spin. DFT starts from a learned potential's guess (PET-MAD or PET-OMat) where that lies near the starting structure, and from the starting structure too where the guess goes far. A few collinear magnetic orders are tried wherever a moment survives, and the relaxation keeps the starting symmetry unless such an order lowers it. All this is at 0 K, for perfectly ordered crystals, without zero-point energy, spin–orbit coupling, a Hubbard U or long-range dispersion forces."}, "values": {"volume_Å3_per_atom": 15.82, "density_g_per_cm3": 10.03, "formation_energy_eV_per_atom": -0.135, "band_gap_eV": 0.0, "magnetic_order": "ferromagnetic", "net_spin_moment_μB_per_formula_unit": 3.27, "largest_atomic_spin_moment_μB": 2.02}, "structure": {"origin_choice": 2, "cell": {"a": 7.241}, "sites": [["Lu", "8a", 0.125, 0.125, 0.125], ["Fe", "16d", 0.5, 0.5, 0.5]], "relaxed_in": "RPBE", "starting_structure": "a calculated one from the Materials Project", "before_relaxation": {"space_group": "Fd-3m", "origin_choice": 2, "cell": {"a": 7.204}, "sites": [["Lu", "8a", 0.125, 0.125, 0.125], ["Fe", "16d", 0.5, 0.5, 0.5]]}}, "notes_on_the_results": {"notes": ["Relaxed LuFe₂: space group Fd-3m, 6 atoms in the primitive cell, 15.82 Å³ per atom, 10.03 g/cm³", "Neighbours: Lu has 12 Fe at 3.00 Å and 4 Lu at 3.14 Å. Fe has 6 Fe at 2.56 Å and 6 Lu at 3.00 Å [icosahedron].", "Formation energy: −0.135 eV per atom, from hcp Lu (space group P6_3/mmc) and ferromagnetic bcc Fe (space group Im-3m).", "Magnetism: ferromagnetic, with a net moment of 3.27 μB per formula unit (μ₀M = 0.802 T). The moments within atomic spheres, whose radii are about 0.4 of each atom's shortest bond and so grow with it, are Lu −0.31, Fe 2.02 μB. The opposed moments on Lu are too small to count in the order's name, and over 0.5 μB they would make it ferrimagnetic.", "This is the lowest state found from 12 collinear starts. On the structure relaxed from parallel spins, rougher runs with fewer k-points give the states these energies in meV per Fe, by the share of Fe–Fe pairs that are opposed: parallel, 0; 1/4 at 2.56 Å and half at 4.43 Å, +89; 1/3 at 2.56 Å and 2/3 at 4.43 Å, +107; 2/3 at 2.56 Å and 2/3 at 4.43 Å (1.6 μB on Fe), +193. With each relaxed and with the full k-points, the best other state lies 81 meV per Fe higher. The list leaves out further states, from +210 up.", "Band gap (RPBE): none, so it is a metal. The density of states at the Fermi level, averaged over about 0.1 eV, is 0.93 per eV per atom. Its spin polarisation is 6%, in favour of the majority spin."]}, "run_times": {"this_calculation": ["RPBE single point, 15 runs: from 3 s (6 atoms, 5×5×5 k-mesh, spin-polarised) to 35 s (12 atoms, 216 k-points, spin-polarised, light settings) on 4 vCPUs, summing to 3.6 min.", "RPBE relaxation (6 atoms, 432 k-points, spin-polarised, 6 steps): 10 s on 4 vCPUs (AMD EPYC).", "RPBE relaxation (12 atoms, 242 k-points, spin-polarised, 8 steps): 27 s on 16 vCPUs (AMD EPYC).", "RPBE single point, 4 runs (6 atoms, spin-polarised, light settings): from 6 s (7×7×7 k-mesh) to 16 s (432 k-points) on 4 vCPUs, summing to 35 s.", "RPBE single point with band energies (6 atoms, 1,024 k-points, bands at 96 k-points, spin-polarised): 10 s on 4 vCPUs (AMD EPYC).", "Together these used 25 vCPU-minutes."]}}